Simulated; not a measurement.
{"formula": "Na2Ir(OH)6", "space_group": "P-1", "property": "band gap", "method": {"name": "HSE06, without phonons or spin–orbit coupling", "program": "The DFT code (and the DFT code for the ground state's spin–orbit coupling)", "known_error": "In our one test on a magnet of a 4d or 5d metal HSE06's gap was about 2 eV wider than the measured one, and in 44 magnetic insulators of 3d metals it missed by 0.7 eV on average."}, "notes": ["Whether the gap is direct is judged in the zone of the magnetic cell, which is twice as large as the crystal's primitive cell and folds its bands.", "Spin–orbit coupling, which is left out, may change this gap.", "An atomic sphere holds only a third to three quarters of a 4d or 5d ion's spin.", "The remaining notes are on the crystal's structure and ground state.", "The magnetic orders were compared without spin–orbit coupling, which is strong on Ir, and can change which is lowest.", "r²SCAN+rVV10 can choose the wrong magnetic order, or give one to a crystal that really has none."], "caution": "Some of these results are doubtful; see the notes after them.", "values": {"band_gap_eV": 1.99, "gap_type": "indirect", "least_direct_gap_eV": 2.03, "band_gap_with_spin_orbit_eV": null, "sizes_of_the_largest_moments_within_atomic_spheres_μB": {"Ir": 0.53}}, "structure": {"cell": {"a": 5.643, "b": 5.706, "c": 5.725, "alpha": 60.53, "beta": 61.25, "gamma": 60.99}, "sites": [["Na", "2i", 0.3362, 0.3307, 0.3349], ["Ir", "1a", 0, 0, 0], ["O", "2i", 0.0915, 0.3632, 0.7871], ["O", "2i", 0.2076, 0.9185, 0.6259], ["O", "2i", 0.3733, 0.7912, 0.0753], ["H", "2i", 0.1078, 0.8244, 0.6208], ["H", "2i", 0.1738, 0.3811, 0.8895], ["H", "2i", 0.3749, 0.8598, 0.1991]], "relaxed_in": "r²SCAN+rVV10", "starting_structure": "a calculated one from the Open Quantum Materials Database"}, "ground_state": {"method": "r²SCAN+rVV10", "program": "The DFT code, and the DFT code for spin–orbit coupling, in r²SCAN's locally collinear form", "energy_above_hull_meV_per_atom": 21, "band_gap_eV": 0.58, "band_gap_with_spin_orbit_eV": 0.71, "magnetic_order": "antiferromagnetic"}, "notes_on_the_results": {"notes": ["HSE06 can hold up moments and open a false gap in a compound of a 4d or 5d metal that is really a metal, as many ruthenates and molybdates are.", "HSE06 with spin–orbit coupling isn't set up here for magnets. The change that the coupling makes in r²SCAN+rVV10 would leave a gap of 2.13 eV, but what it does to this partly filled shell there needn't hold in HSE06.", "The remaining notes are on the crystal's structure and ground state.", "The crystal's relaxation began in space group R-3 with 15 atoms in the primitive cell, and didn't keep that symmetry.", "Spin–orbit coupling takes the ground state's largest spin moment from 0.50 to 0.34 μB.", "The two runs' gaps are 0.74 eV with the coupling and 0.60 eV without it, and the gap that is given adds that change to the ground state's own. The spins' common axis was held where it started, and another may be lower in energy.", "With spin–orbit coupling, Ir's spin density can point many ways within each atom, and r²SCAN has no unique form for that. The run with it takes the locally collinear form, which follows the spin's direction at each point. The gap and Ir's spin can depend strongly on that choice, and on the code. The projected form, which is the DFT code's default and takes only the spin along one axis, tends to give narrower gaps, and the multicollinear form wider ones. None is known to be the most accurate."]}, "run_times": {"this_property": ["HSE06 single point with band energies (30 atoms, 36 k-points, bands at 6 k-points, spin-polarised): 56 s on 16 vCPUs (AMD EPYC)."]}}